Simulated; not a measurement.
{"property": "XPS core-level shifts at a defect", "host": "silicon", "formula": "Si", "space_group": "Fd-3m", "defect": "S on a site of Si next to Sn on a site of Si", "symbol": "S_Si–Sn_Si(+2)", "charge": 2, "series": ["Core-level shifts of S in silicon", "Core-level shifts of Sn in silicon", "Core-level shifts of the host's atoms around a guest on a site of Si next to Sn on a site of Si in silicon"], "method": "Every value is calculated by DFT, and not measured, in the plane-wave PAW program VASP 6.6.1. The cell has 216 sites, on a lattice from r²SCAN in our DFT code, with one mean-value k-point, a cutoff of 320 eV and the PAW files S_GW, Si_GW and Sn_d. The start is the lowest state of this charge in an earlier search of many sites, shapes and spins, in r²SCAN and HSE06. Its relaxation is in the meta-GGA r²SCAN, as a closed shell. That state's bonds, charges and core levels are used to choose at most three atoms, within 5.5 Å of the defect. On that structure, r²SCAN, the screened hybrid HSE06 and the GGA PBEsol give each one's binding energy as the difference of two total energies (ΔSCF), without and with a whole core hole. Its electron leaves the cell, the valence electrons relax, and the atoms and the other core electrons are held. The hole has no spin, and there is no spin–orbit coupling. Such an energy holds a constant of the PAW file, so only its shift is given, from a reference in the same supercell. Our own code aligns each cell with the perfect one by its far atoms' core levels, and takes out the potential of a charged defect's images, as Kumagai and Oba's point charges (Phys. Rev. B 89, 195205) in the crystal's calculated static permittivity. The warm-ups start from neutral atoms' density, which in a charged cell draws a harmless warning from VASP's mixer (BRMIX).", "definitions": "A positive shift is to a higher binding energy. It's that between two peaks of one sample, with one Fermi level, in the limit of few defects. A defect that moves the Fermi level also moves all the peaks together, which isn't counted. A charged defect's own potential is counted, with no screening by free carriers or by a nearby defect of the other sign. The initial-state part is from the Kohn–Sham core level in the ground state, and the screening part is the rest, which is negative where the electrons screen the hole better than at the reference. The final state is the one that an SCF with a closed shell reached, and there are no satellites, widths or intensities. Few atoms lie beside a dilute defect, so a shift doesn't show that its peak could be seen. A small v is a vacancy.", "lab_check": "This method missed its lab check, whose mark was a mean miss of 25%. On 36 shifts of a host's atom with one or two known bonds changed, r²SCAN's mean miss was 0.63 eV, or 56% of the measured shifts' mean size (59% in HSE06 and 52% in PBEsol). Of the 34 that were measured at 0.3 eV or more, it gave 33 the right sign and 1 almost no shift, but it gave the smaller shift of Si–H in silicon the wrong sign. All are lines of O, C, Si, Ge or As, so no metal's line was checked, and none was measured at a lone defect in a bulk crystal. They are of the same bond at a surface, at an interface or in a film, where its strain, screening and charge differ. Our shift was too large in 13 of the 14 where our defect was charged (mostly O–H), and too small in 15 of the 22 where it was neutral. On 6 shifts between two forms of a guest, mostly in heavily doped or implanted samples, r²SCAN's mean miss was 2.55 eV (89%), with every sign right. Most of that miss is from two shifts in SiO₂ between forms of opposite charge, which it made about 2.5 times too large.", "known_error": "In our tests in r²SCAN, a cell about twice as large moved 35 shifts at 16 charged defects by a mean 0.02 eV (1.5% of their mean size) and at most 0.08, and 12 shifts at 6 neutral ones by a mean 0.04 eV (6%) and at most 0.15, at a deep defect in silicon. A cutoff of 600 eV with harder PAW files for the light elements moved 20 shifts by a mean 0.01 eV (0.7%). Like atoms' core levels in the perfect cells differ by up to 0.04 eV, and mostly by under 0.01, so a shift of under 0.1 eV means little. Searching 61 defects again, with three times the random moves, found a lower state at 7 of their 183 stable charges (4%).", "notes": ["With one k-point, atoms that should be alike beside a deep defect in silicon can differ in their places and shifts, and the most shifted of them is the one given. ", "In our tests on a few gas molecules, the frozen core of this PAW file for S made S 2p shifts about 6% larger than all-electron ΔSCF's in PySCF.", "In our tests on a few gas molecules, the frozen core of this PAW file for Si made Si 2p shifts about 10% larger than all-electron ΔSCF's in PySCF with bonds to F or Cl, and about 20% with bonds to O."], "lines": [{"line": "S 2p", "atom": "S1", "which": "the defect's own S", "neighbours_in_r²SCAN": "3 Si at 2.38 to 2.39 Å and 1 Sn at 2.69 Å", "against": "the line of S_Si(0) in the same crystal", "note": "With the hole the lowest empty level lies only 0.10 eV in PBEsol above the highest filled one, at this k-point, and the far atoms feel only part of the charge that they do of a hole in the perfect crystal (63% in PBEsol). So some charge may have fallen towards that hole, or another final state may lie close by, and this shift is less sure. With the hole in the reference the far atoms feel only part of the charge that they do of a hole in the perfect crystal (66% in r²SCAN, 72% in HSE06 and 73% in PBEsol). So some charge may have fallen towards that hole, or another final state may lie close by, and this shift is less sure.", "shift_eV": {"r²SCAN": 1.23, "HSE06": 1.3, "PBEsol": 1.09}, "agreement_between_methods": "The three methods agree on the sign. They span 0.21 eV, or 17% of their mean size.", "parts_in_r²SCAN_eV": {"initial_state": 1.07, "screening": 0.16}, "alignment_and_images_included_in_r²SCAN_eV": 0.44, "reference_sites_in_r²SCAN": [{"neighbours": "4 Si at 2.39 to 2.49 Å"}]}, {"line": "Sn 3d", "atom": "Sn2", "which": "the defect's own Sn", "neighbours_in_r²SCAN": "3 Si at 2.53 Å and 1 S at 2.69 Å", "against": "the line of Sn_Si(0) in the same crystal", "note": "With the hole the lowest empty level lies only 0.16 eV in r²SCAN and 0.07 eV in PBEsol above the highest filled one, at this k-point, and the far atoms feel only part of the charge that they do of a hole in the perfect crystal (63% in PBEsol). So some charge may have fallen towards that hole, or another final state may lie close by, and this shift is less sure.", "shift_eV": {"r²SCAN": 1.36, "HSE06": 1.44, "PBEsol": 1.22}, "agreement_between_methods": "The three methods agree on the sign. They span 0.22 eV, or 16% of their mean size.", "parts_in_r²SCAN_eV": {"initial_state": 1.34, "screening": 0.02}, "alignment_and_images_included_in_r²SCAN_eV": 0.42, "reference_sites_in_r²SCAN": [{"neighbours": "4 Si at 2.53 Å"}]}, {"line": "Si 2p", "atom": "Si5", "which": "the Si whose bonds the defect changes most, or one of several such, which is on or near a site of its own, 2.4 Å from the nearest part of the defect", "neighbours_in_r²SCAN": "3 Si at 2.35 to 2.37 Å and 1 S at 2.39 Å", "against": "the line of Si in the perfect crystal", "note": "With the hole the lowest empty level lies only 0.13 eV in r²SCAN above the highest filled one, at this k-point, and the far atoms feel only part of the charge that they do of a hole in the perfect crystal (62% in r²SCAN). So some charge may have fallen towards that hole, or another final state may lie close by, and this shift is less sure.", "shift_eV": {"r²SCAN": 1.52, "HSE06": 1.64}, "no_value": {"PBEsol": "With the core hole, the far atoms feel about half of the usual charge or less, by a rough test of ours. So unless a filled defect level is only polarised, the valence band may have given the defect much of an electron, leaving a hole spread over the cell, whose energy this cell can't give."}, "agreement_between_methods": "The two methods agree on the sign. They span 0.12 eV, or 8% of their mean size.", "parts_in_r²SCAN_eV": {"initial_state": 1.58, "screening": -0.06}, "alignment_and_images_included_in_r²SCAN_eV": 0.45, "reference_sites_in_r²SCAN": [{"neighbours": "4 Si at 2.36 Å"}]}], "structure_in_r²SCAN": {"shape": "One S lies on a 4-fold site of Si, with 3 Si at 2.38 to 2.39 Å and 1 Sn at 2.69 Å. One Sn lies on a 4-fold site of Si, with 3 Si at 2.53 Å and 1 S at 2.69 Å. Those two atoms are 2.69 Å apart.", "largest_force_eV_per_Å": 0.02, "triplet_above_the_closed_shell_at_this_structure_and_k_point_eV": 0.77, "nearest_and_most_shifted_atoms": {"columns": "atom, x, y and z (Å from the defect's middle), and initial-state shift (eV; S 2p, Si 2p and Sn 3d) from its own site in the perfect crystal, or for one of the defect's own atoms from its reference", "rows": ["S1 -0.779 0.772 0.779 +1.07", "Sn2 0.779 -0.772 -0.779 +1.34", "Si3 -2.097 -0.712 2.097 +1.56", "Si4 0.709 2.095 2.091 +1.58", "Si5 -2.092 2.096 -0.711 +1.58", "Si6 2.161 -2.161 0.824 +0.57", "Si7 -0.824 -2.161 -2.160 +0.57", "Si8 2.165 0.830 -2.165 +0.58", "Si9 -3.420 0.707 3.420 +0.59", "Si10 -0.707 3.418 3.417 +0.59", "Si11 -3.418 3.418 0.707 +0.59", "Si12 3.438 -0.692 -3.438 +0.50", "Si13 3.438 -3.437 -0.693 +0.49", "Si14 0.693 -3.437 -3.438 +0.49", "Si15 -3.400 -2.045 0.642 +0.66", "Si16 -0.642 -2.046 3.400 +0.66", "Si17 -3.398 0.642 -2.044 +0.66", "Si18 2.046 3.400 0.639 +0.66", "Si19 -0.638 3.401 -2.046 +0.66"]}, "references": {"S_Si(0)": "One S lies on a 4-fold site of Si, with 4 Si at 2.39 to 2.49 Å.", "Sn_Si(0)": "One Sn lies on a 4-fold site of Si, with 4 Si at 2.53 Å."}, "primitive_cell_Å": ["0.0000 2.7221 -2.7221", "-2.7221 -2.7221 0.0000", "0.0000 2.7221 2.7221"], "supercell_matrix": [[-3, -6, -3], [-3, 0, 3], [-3, 0, -3]], "nearest_image_Å": 16.3}, "run_times": ["r²SCAN relaxation in VASP, with core levels and a triplet's single point, 3 runs (216 atoms): 613 to 833 s each on 16 vCPUs (AMD EPYC).", "r²SCAN relaxation of the perfect cell in VASP, with core levels and Bader charges (216 atoms): 466 s on 16 vCPUs (AMD EPYC).", "r²SCAN single point in VASP, and its Bader charges in critic2 (216 atoms): 447 s on 16 vCPUs (Intel Xeon).", "r²SCAN single points without a core hole and with each, in VASP, from a semilocal warm-up, 4 runs (216 atoms): 488 to 1,542 s each on 16 vCPUs (AMD EPYC, Intel Xeon).", "HSE06 single point without a core hole, in VASP, from a semilocal warm-up, 4 runs (216 atoms): 1,220 to 1,740 s each on 16 vCPUs (AMD EPYC).", "HSE06 single point with a core hole, in VASP, from a semilocal warm-up, 6 runs (216 atoms): 796 to 1,619 s each on 16 vCPUs (AMD EPYC, Intel Xeon).", "PBEsol single points without a core hole and with each, in VASP, from a semilocal warm-up, 4 runs (216 atoms): 215 to 501 s each on 16 vCPUs (AMD EPYC, Intel Xeon).", "PBEsol single point without a core hole, in VASP, from a semilocal warm-up (216 atoms): 156 s on 16 vCPUs (AMD EPYC)."]}